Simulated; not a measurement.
{"formula": "Li2O", "space_group": "Fm-3m", "property": "point defect", "of": {"defect": "Mg on Li's site"}, "method": {"name": "r²SCAN supercell at one k-point, searched from several starting structures in PBEsol, corrected for its size, and set against HSE06's band edges", "program": "VASP 6.6.1, with our DFT code for the band edges and the permittivity, and pydefect 0.10.1 for the correction", "known_error": "Twenty donors' levels were 0.15 eV from measured ones on average, but the seven deeper than 0.1 eV were 0.4 off and the worst 1.4; formation energies were 0.5 eV off for Schottky and Frenkel pairs, nearly all in halides, and a like calculation of neutral oxygen vacancies was 0.8 eV off."}, "notes": ["Charges from +1 to −1 were calculated, in a supercell of 81 atoms whose images lie 9.7 Å apart. There, at one mean-value k-point, away from Γ, VASP relaxed ten defect structures with PBEsol, and then, with r²SCAN, the best at each charge that the defect held. A relaxation stops, often at its first step in the second functional, once it is predicted to gain under 4 meV more in the first or 8 meV in the second, and that gain is counted. One that runs out of steps may have up to 50 meV left. The size correction (after Kumagai and Oba) uses a static permittivity of 7.0.", "The remaining notes are on the crystal's structure and ground state.", "The gap in r²SCAN is typically 20 to 30% too narrow, by our tests."], "caution": "Some of these results are doubtful; see the notes after them.", "structure": {"cell": {"a": 4.573}, "sites": [["Li", "8c", 0.25, 0.25, 0.25], ["O", "4a", 0, 0, 0]], "relaxed_in": "r²SCAN", "starting_structure": "a measured one from the Crystallography Open Database"}, "values": {"host_band_gap_eV": 6.66, "stable_charges": [1, 0], "further_charges_may_be_stable": true, "transition_levels": [{"charges": "+1/0", "above_valence_band_eV": null, "below_conduction_band_eV": null}], "formation_energy_with_fermi_level_at_valence_band_top_eV": {"+1": -3.05, "0": null}, "formation_energy_with_fermi_level_in_mid_gap_eV": 0.28, "growth_for_these_energies": {"favours_the_defect": "most", "chemical_potentials_from_elements_at_0_K_eV": {"Mg": -0.07, "Li": -0.04}, "in_equilibrium_with": ["solid LiMg from the Materials Project", "solid MgO from the Materials Project"]}}, "ground_state": {"method": "r²SCAN", "program": "our DFT code", "energy_above_hull_meV_per_atom": 0, "magnetic_order": "none"}, "notes_on_the_results": {"notes": ["Aligned by the mean electrostatic potential, HSE06's valence-band top lies 0.82 eV below r²SCAN's, and its conduction-band bottom 0.08 eV above r²SCAN's, whose gap is 5.76 eV with the supercell's settings. Unless it is said below, a deep level stays put while those edges move, so its depth changes by that edge's shift.", "The level (+1/0) isn't settled: at a charge of 0, the search for a trapped electron found only one that has at most a quarter of its orbital on any one atom, and whose depth this method can't give. It isn't known whether the defect can turn negative.", "At a charge of +1, it has 4 O at 1.96 Å and 6 Li at 2.43 Å, where Li had 4 O at 1.98 Å and 6 Li at 2.29 Å.", "These further numbers aren't settled. A state at a charge of 0 isn't counted, since a carrier might trap itself more deeply. If it is counted, then by r²SCAN's own states, at +1, 0 and −1, (+1/0) lies 0.48 eV below the conduction-band bottom. At a charge of 0 the search for a trapped electron found one that is bound by 1.09 eV, but only 12% of it lies on its leading atom. The distortion that traps the electron costs 1.92 eV, so that its light would peak at 3.65 eV.", "These numbers aren't settled, and are only for information. With the Fermi level at the valence-band top, the formation energy came out at 3.46 eV or less at a charge of 0. A bound isn't a run's energy, but that of the next charge with a weakly bound carrier added.", "With the Fermi level at the valence-band top, the formation energy is 10.32 eV at a charge of −1. By these runs that charge is never stable, and in a larger cell the defect may not keep it.", "O₂ is taken as no richer than at 1000 K and 1 bar, and all else is at 0 K. With the Fermi level less than 3.05 eV above the valence-band top its energy is below zero, so it would form until it had pushed the Fermi level back.", "Only the nearest neighbours are listed, so longer bonds may be left out. HSE06 often makes so wide a gap too narrow, by a few tenths of an eV or, in the widest, by over 2 eV, so levels may lie further from one edge or both than is given, and one just inside the true gap may be missed. The edges' error also passes into the formation energies of charged states, and of those with a shallow or localised carrier."]}, "run_times": {"this_property": ["Our DFT code, r²SCAN single point (3 atoms, 7×7×7 k-mesh): 1 s on 4 vCPUs (AMD EPYC).", "Our DFT code, HSE06 single point with band energies (3 atoms, 6×6×6 k-mesh, bands at 1 k-point): 3 s on 16 vCPUs (Intel Xeon).", "Our DFT code, r²SCAN single point with band energies (3 atoms, 9×9×9 k-mesh, bands at 4 k-points): 1 s on 4 vCPUs (AMD EPYC).", "Our DFT code, r²SCAN DFPT Γ-point phonons, permittivity and Born charges with their ground state (3 atoms, 7×7×7 k-mesh): 3 s on 4 vCPUs (AMD EPYC).", "pydefect, finite-size charge corrections, 15 runs: 2 to 3 s each on 4 vCPUs (Intel Xeon), summing to 32 s.", "Its runs, timed or not, include those on the perfect crystal, and any on an element, but not those behind its hull of competing phases."]}}